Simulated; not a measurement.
{"formula": "SmScO3", "space_group": "Pnma", "property": "the elastic constants, and the bulk, shear and Young's moduli", "method": {"name": "small strains, starting from the crystal as relaxed in r²SCAN", "program": "our DFT code", "run_in": "r²SCAN", "as_run": ["Our DFT code strained the relaxed crystal, in r²SCAN."], "in_general": "The cell is strained slightly along each independent direction, its atoms are relaxed, and the elastic constants are read from the stresses, in the ground state's own method and magnetic order. The moduli are Hill's means for a dense polycrystal at 0 K. They say how a perfect crystal gives at first, and nothing of when it yields or breaks. Our DFT code, VASP or ABINIT gives the forces and stresses, and our own scripts fit the constants to them. Outside our DFT code they also relax the atoms, and they correct VASP's stress for its cutoff.", "caveats": ["Our PAW files hold the 4f electrons of Sm in the core, as those of a trivalent ion, so its 4f moments and levels are left out unless a method treats that shell by name."]}, "notes": ["Our DFT code strained the relaxed crystal, in r²SCAN."], "values": {"bulk_modulus_in_GPa": 177, "shear_modulus_in_GPa": 89, "Young's_modulus_in_GPa": 230}, "structure": {"cell": {"a": 5.774, "b": 7.966, "c": 5.513}, "sites": [["Sm", "4c", 0.0603, 0.25, 0.4825], ["Sc", "4a", 0, 0, 0], ["O", "4c", 0.4542, 0.25, 0.6167], ["O", "8d", 0.1971, 0.5612, 0.6952]], "relaxed_in": "r²SCAN", "starting_structure": "a measured one from the Crystallography Open Database"}, "notes_on_the_results": {"notes": ["Elastic constants in GPa (atoms relaxed under strains of about 1%, x along a and y in the plane of a and b): C₁₁ = 314, C₁₂ = 122, C₁₃ = 132, C₂₂ = 257, C₂₃ = 115, C₃₃ = 298, C₄₄ = 88.4, C₅₅ = 86.4, C₆₆ = 108.", "A polycrystal, by Hill's mean: bulk modulus 177 GPa, shear modulus 89.4 GPa, Young's modulus 230 GPa, Poisson's ratio 0.28."]}, "run_times": {"this_calculation": ["Our DFT code, r²SCAN relaxation in a fixed cell for the elastic constants, 7 runs (20 atoms, 72 k-points): from 18 s (2 steps) to 76 s (4 steps) on 4 vCPUs, summing to 4.4 min."]}}